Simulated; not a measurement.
{"series": "infrared bands: on hydroxylated α-Al₂O₃(0001), with 15.3 bridging OH per nm²: a surface O displaces CO from a precursor of Ru", "what_changes": "the rest of the precursor", "about": "These values are gathered from the members' own records, and the series may have further members that aren't given here. A pair of members is compared in the methods that have both. The methods disagree on it if two put it in opposite orders, each by more than any stated margin, and it's otherwise too close to tell if one is within that margin. Signs are counted likewise. A percentage is null where the mean size is within the margin. Agreement between methods doesn't show that they're right.", "quantities": [{"quantity": "the harmonic wavenumber of the mean O–H stretch of weakly hydrogen-bonded OH on two A, after the step, in cm⁻¹", "methods_and_checks": ["Plane-wave PAW DFT on slabs in VASP 6.6.1, with each method's force constants at its own minimum, for the atoms around the named group alone. In the quantity's name, M stands for an added group's central atom, A for one of the face's own atoms other than C, N, O or a chalcogen, and Hal for a halogen. A mean is over r²SCAN+rVV10's modes of that motion, by our code's assignment, whatever their phase or intensity, so neither it nor a highest mode need be where a member's band peaks. The other methods' modes are matched to those. Anharmonicity, which these values lack, lowers a stretch of H by about 4%, or more if it's hydrogen-bonded. Against 27 measured bands of groups on oxides and nitrides, mostly as powders or films, r²SCAN+rVV10's wavenumbers (with anharmonicity for stretches of H, and otherwise harmonic) are a median 1.5% off, or 27 cm⁻¹, with 11 too high. 25 are within 6%, and the worst is 9% off. Of 24 differences of 20 cm⁻¹ or more between like bands, 19 have the right sign, and their median error is 60%. 2 more measured bands couldn't be matched with a calculated one. 1 hadn't finished, and couldn't turn the verdict. That missed our marks, which were a median of 2.5%, nine in ten within 6%, four signs in five, and differences to 50%."], "members": [{"member": "Ru(chd)(CO)₃", "note": "Here it's the mean O–H stretch of weakly hydrogen-bonded OH on two Al.", "r²SCAN+rVV10": 3807.0, "rev-vdW-DF2": 3667.0, "PBEsol": 3648.0}, {"member": "Ru(dmbd)(CO)₃", "note": "Here it's the mean O–H stretch of weakly hydrogen-bonded OH on two Al.", "r²SCAN+rVV10": 3807.0, "rev-vdW-DF2": 3672.0, "PBEsol": 3665.0}], "agreement": {"margin": 10.0, "all methods": {"on_each_member's_sign": {"agree": 2, "disagree": 0}, "on_each_pair's_order": {"agree": 0, "disagree": 0, "too_close_to_tell": 1}}, "rev-vdW-DF2 against r²SCAN+rVV10": {"on_each_member's_sign": {"agree": 2, "disagree": 0}, "on_each_pair's_order": {"agree": 0, "disagree": 0, "too_close_to_tell": 1}, "mean_difference": -138.0, "mean_absolute_difference_as_percent_of_the_mean_size": 3.6, "mean_absolute_difference_in_changes_between_members_as_percent_of_their_mean_size": null}, "PBEsol against r²SCAN+rVV10": {"on_each_member's_sign": {"agree": 2, "disagree": 0}, "on_each_pair's_order": {"agree": 0, "disagree": 0, "too_close_to_tell": 1}, "mean_difference": -150.0, "mean_absolute_difference_as_percent_of_the_mean_size": 4.0, "mean_absolute_difference_in_changes_between_members_as_percent_of_their_mean_size": null}}}, {"quantity": "the harmonic wavenumber of the mean O–H stretch of hydrogen-bonded OH on two A and M, after the step, in cm⁻¹", "methods_and_checks": ["Plane-wave PAW DFT on slabs in VASP 6.6.1, with each method's force constants at its own minimum, for the atoms around the named group alone. In the quantity's name, M stands for an added group's central atom, A for one of the face's own atoms other than C, N, O or a chalcogen, and Hal for a halogen. A mean is over r²SCAN+rVV10's modes of that motion, by our code's assignment, whatever their phase or intensity, so neither it nor a highest mode need be where a member's band peaks. The other methods' modes are matched to those. Anharmonicity, which these values lack, lowers a stretch of H by about 4%, or more if it's hydrogen-bonded. Against 27 measured bands of groups on oxides and nitrides, mostly as powders or films, r²SCAN+rVV10's wavenumbers (with anharmonicity for stretches of H, and otherwise harmonic) are a median 1.5% off, or 27 cm⁻¹, with 11 too high. 25 are within 6%, and the worst is 9% off. Of 24 differences of 20 cm⁻¹ or more between like bands, 19 have the right sign, and their median error is 60%. 2 more measured bands couldn't be matched with a calculated one. 1 hadn't finished, and couldn't turn the verdict. That missed our marks, which were a median of 2.5%, nine in ten within 6%, four signs in five, and differences to 50%."], "members": [{"member": "Ru(chd)(CO)₃", "note": "Here it's the mean O–H stretch of hydrogen-bonded OH on two Al and Ru.", "r²SCAN+rVV10": 3468.0, "rev-vdW-DF2": 3303.0, "PBEsol": 3275.0}, {"member": "Ru(dmbd)(CO)₃", "note": "Here it's the mean O–H stretch of hydrogen-bonded OH on two Al and Ru.", "r²SCAN+rVV10": 3452.0, "rev-vdW-DF2": 3282.0, "PBEsol": 3249.0}], "agreement": {"margin": 10.0, "all methods": {"on_each_member's_sign": {"agree": 2, "disagree": 0}, "on_each_pair's_order": {"agree": 1, "disagree": 0}}, "rev-vdW-DF2 against r²SCAN+rVV10": {"on_each_member's_sign": {"agree": 2, "disagree": 0}, "on_each_pair's_order": {"agree": 1, "disagree": 0}, "mean_difference": -168.0, "mean_absolute_difference_as_percent_of_the_mean_size": 4.8, "mean_absolute_difference_in_changes_between_members_as_percent_of_their_mean_size": 31.2}, "PBEsol against r²SCAN+rVV10": {"on_each_member's_sign": {"agree": 2, "disagree": 0}, "on_each_pair's_order": {"agree": 1, "disagree": 0}, "mean_difference": -198.0, "mean_absolute_difference_as_percent_of_the_mean_size": 5.7, "mean_absolute_difference_in_changes_between_members_as_percent_of_their_mean_size": 62.5}}}, {"quantity": "the harmonic wavenumber of the highest heavy-atom stretch of CO on M, after the step, in cm⁻¹", "methods_and_checks": ["Plane-wave PAW DFT on slabs in VASP 6.6.1, with each method's force constants at its own minimum, for the atoms around the named group alone. In the quantity's name, M stands for an added group's central atom, A for one of the face's own atoms other than C, N, O or a chalcogen, and Hal for a halogen. A mean is over r²SCAN+rVV10's modes of that motion, by our code's assignment, whatever their phase or intensity, so neither it nor a highest mode need be where a member's band peaks. The other methods' modes are matched to those. Anharmonicity, which these values lack, lowers a stretch of H by about 4%, or more if it's hydrogen-bonded. Against 27 measured bands of groups on oxides and nitrides, mostly as powders or films, r²SCAN+rVV10's wavenumbers (with anharmonicity for stretches of H, and otherwise harmonic) are a median 1.5% off, or 27 cm⁻¹, with 11 too high. 25 are within 6%, and the worst is 9% off. Of 24 differences of 20 cm⁻¹ or more between like bands, 19 have the right sign, and their median error is 60%. 2 more measured bands couldn't be matched with a calculated one. 1 hadn't finished, and couldn't turn the verdict. That missed our marks, which were a median of 2.5%, nine in ten within 6%, four signs in five, and differences to 50%."], "members": [{"member": "Ru(chd)(CO)₃", "note": "Here it's the highest heavy-atom stretch of CO on Ru.", "r²SCAN+rVV10": 2023.0, "rev-vdW-DF2": 1963.0, "PBEsol": 1985.0}, {"member": "Ru(dmbd)(CO)₃", "note": "Here it's the highest heavy-atom stretch of CO on Ru.", "r²SCAN+rVV10": 2034.0, "rev-vdW-DF2": 1974.0, "PBEsol": 1998.0}], "agreement": {"margin": 10.0, "all methods": {"on_each_member's_sign": {"agree": 2, "disagree": 0}, "on_each_pair's_order": {"agree": 1, "disagree": 0}}, "rev-vdW-DF2 against r²SCAN+rVV10": {"on_each_member's_sign": {"agree": 2, "disagree": 0}, "on_each_pair's_order": {"agree": 1, "disagree": 0}, "mean_difference": -60.0, "mean_absolute_difference_as_percent_of_the_mean_size": 3.0, "mean_absolute_difference_in_changes_between_members_as_percent_of_their_mean_size": 0.0}, "PBEsol against r²SCAN+rVV10": {"on_each_member's_sign": {"agree": 2, "disagree": 0}, "on_each_pair's_order": {"agree": 1, "disagree": 0}, "mean_difference": -37.0, "mean_absolute_difference_as_percent_of_the_mean_size": 1.8, "mean_absolute_difference_in_changes_between_members_as_percent_of_their_mean_size": 18.2}}}]}